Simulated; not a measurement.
{"subject": "A step of wet etching: the Ga–P bond of Ga(OH)₂(H₂O)–PH₂, attacked in water by H₂O₂, as an oxidant, with 4 further water molecules", "context": "The cluster is a free molecule that stands for one site of GaP, with no lattice to hold it. A metal starts with at most four neighbours here, fewer than it has in many solids, and so may react far more easily than its film. Its levels include its uptake of water, which is taken to be fast, so they aren't like for like with a nonmetal's. It can take up only the case's own few waters, which it shares with any second metal, so it may still have too few. The etchant is met in peroxide baths. Clusters and etchants are crossed systematically, so this needn't be a workable etch, and one step's rate isn't a film's etch rate.", "cluster_smiles": "[OH][Ga:1]([OH])(<-[OH2])[PH2:2]", "etchant_smiles": "[OH:3][OH:4]", "numbered_atoms": "1 is the centre, 2 leaves it, and 3 or an atom like it attacks, and parts from 4. Protons on N, O, S and halogens are free to move, so the names are of the starting forms.", "total_charge": 0, "method": {"search": "A learned potential (OrbMol-v2), with a correction for the solvent that we fitted to DFT, searched at random for the complexes, intermediates and saddles, with protons passing directly or by way of the other molecules. It kept only paths on which the named etchant breaks the named bond, though a water may bind the centre too, and which leave the cluster's other bonds whole. So an attack by another of the molecules, on another bond or on a capping group may be faster. Most of that search ran on a quicker network that we taught to copy the potential, which then refined the lowest. A second search tried more of the waters on each metal, and other ways of sharing them and their protons, at the minima and saddles of the likelier paths, and a third did so again at those that then seemed to decide the barrier. DFT converged those that seemed clearly lower, and ωB97M-V chose among them. B3LYP-D4 binds each of a metal's ligands about 10 kJ/mol more weakly than ωB97M-V. That, and its liking for H₃O⁺, were then allowed for in choosing those forms, the paths and the side wells. A further search sought only a 1,2-shift, in which the oxidant's O binds one end of the bond, and the other end moves on to it as the oxidant splits. All structures are closed shells, so no path by way of radicals, or of the solid's own electrons and holes, was searched.", "structures_and_vibrations": "B3LYP-D4 in PySCF, in a C-PCM continuum of water with SMD's radii (but at least 2 Å for metals), then converged the lowest candidates, followed each saddle downhill to both its ends by relaxations in short steps, and gave the vibrations, by differences of its forces. Its basis is def2-SVP on H to F, and def2-TZVP on heavier atoms without the main groups' f functions, with diffuse functions on N, chalcogens and halogens. Every structure, vibration and energy here is from DFT or beyond. ", "energies": "Final energies are single points by PySCF, in the def2-TZVPD basis with density fitting, in SMD's continuum of water at 25 °C, with SMD18's radii for Br and I and at least 2 Å for each metal. Elements past Kr have def2's scalar-relativistic core potentials, and there is no other relativity, no spin–orbit coupling and no counterpoise correction. The second continuum is C-PCM, with 1.2 times the van der Waals radii (1.32 Å for H, and at least 2.4 Å for metals) and no surface tensions. The values in a vacuum are on the same structures. There most ions with two or more negative charges don't bind their last electrons, which only the basis holds in. CCSD(T) is a composite estimate of its basis limit in a vacuum, with ωB97M-V's solvation energy added: Hartree–Fock in quadruple zeta, MP2's correlation extrapolated from triple and quadruple zeta (both by PySCF), and Psi4's DLPNO-CCSD(T) less its local MP2 in triple zeta, with its normal cut-offs, but for a tight one on pairs and looser ones on triples. The bases are jun-cc-pV(n+d)Z for H, B to F and Al to Cl, cc-pwCVnZ for the d block, and aug-cc-pwCVnZ less its highest diffuse shell for the heavier p block, with core potentials from Cu on. The d block's outer cores and the heavier p block's d shells are correlated, and other cores are frozen. On 14 small reactions of ours, the local approximation was 0.014 eV (0.6% of their mean size) from canonical CCSD(T) on average, and at most 0.04 eV (3%), and bound every complex a little too weakly.", "charges_and_bond_orders": "Charges, Wiberg's bond orders (both in intrinsic atomic orbitals) and frontier levels are ωB97M-V's in SMD. Atoms are numbered by their lines in that point's own structure, and angles are in degrees.", "free_energies": "A free energy adds to each method's energy the zero-point and thermal terms of a rigid rotor and harmonic oscillator, with Grimme's free-rotor entropy for soft modes, at 1 mol/L. Each state is the lowest arrangement that was found for it, with no symmetry number or entropy of conformers, so values are for one bond. Changes of conformer and of hydrogen bonds, the moves of protons away from an intermediate's centre or within the reactants' and products' complexes, and a metal's uptake of water are all taken to be fast.", "barriers_and_rates": "The barrier is the largest rise in free energy along the path, from the separate reactants, their complex, or any intermediate that is reached before that rise's top. B3LYP-D4, with estimated thermal terms, judges which minima off the path are so reached. But where such a minimum seemed deep enough to raise the barrier, and its way in lay within about 30 kJ/mol of that top, ωB97M-V at 25 °C settles it for all methods. Every method's barrier is along the path that is lowest by ωB97M-V, which needn't be its own lowest. Rates are Eyring's, with no tunnelling or recrossing. The continuum is that of pure water at 25 °C at every temperature, which is a rough stand-in for a hot or concentrated bath, and its own entropy is counted in the energy. Bringing molecules together costs a gas's entropy here, so a barrier from the separate reactants probably grows too fast with temperature, by roughly 15 kJ/mol in 100 K, and these rates give no reliable activation energy."}, "known_errors": "These calculations missed their check against measurements, in every method. On 31 measured rates of molecules in water, ωB97M-V's barriers are 13 kJ/mol (17%) off on average, which is over a hundredfold in rate. It orders 49 of 53 clearly different pairs of molecules' rates rightly, but its differences are about as far off as the measured ones are large. Against 19 etch rates of Si, Ge and their compounds, each taken as one site's barrier, it's 27 kJ/mol (30%) off, and orders only 16 of 21 clear pairs rightly, so it doesn't predict selectivities. Its 22 activation energies are 30 kJ/mol (51%) too low on average. No molecule tested an oxidation, fluoride's attack on Si, or any bond of Si or Ge but Si–O, and nothing tested HfO₂, ZrO₂, a low-k film or any III–V compound but AlN. For metals, ωB97M-V's barriers are 15 kJ/mol (29%) too low on average for eight exchanges on dissolved Al and Ga. Against nine etch rates of metals' oxides they are 44 (54%) too low, and order only 8 of 14 clear pairs rightly. In our oxidations by peroxides, ωB97M-V is on average 14 kJ/mol (about 12% of the barrier) above CCSD(T) at 100 highest saddles whose O–O is over 1.7 Å, by up to 49, but on average level with it at 292 shorter ones. So a barrier with a long O–O is probably too high, and its choice between two mechanisms with unlike O–O lengths is unreliable. The products' complex is the lowest oxidised form that was found, which may lie further steps beyond the last saddle. In our own tests, three new searches in place of the one, with an earlier and less thorough way of following them up, moved 102 barriers by 4 kJ/mol (6%) on average, 13 of them by over 10, and by at most 26. Converging and vibrating the structures again in a triple-zeta basis on every atom moved 21 smaller cases' barriers by 1.2 kJ/mol (1.4%) on average, and by at most 4. The forces leave out the grid's response. Adding it, on a finer grid, moved 34 structures' free energies by 0.3 kJ/mol on average (0.4% of a typical barrier), and by at most 3.", "separate_reactants": {"about": "The zero of every level is the cluster alone at 1 mol/L, and the etchant together with its waters at 1 mol/L, each in the continuum. Its metal has taken up no more water there, so the other levels include any that it then binds.", "cluster": {"centre": "Ga2", "centre's_charge": 1.12, "centre's_neighbours": [{"atoms": "Ga2–P5", "group": "PH₂, which leaves", "length_ang": 2.334, "bond_order": 0.93, "charge": -0.23}, {"atoms": "Ga2–O1", "group": "OH", "length_ang": 1.851, "bond_order": 0.69, "charge": -0.94, "hydrogen_bonds_accepted": 0, "angle_from_the_leaving_atom": 122}, {"atoms": "Ga2–O3", "group": "OH", "length_ang": 1.849, "bond_order": 0.69, "charge": -0.94, "hydrogen_bonds_accepted": 0, "angle_from_the_leaving_atom": 123}, {"atoms": "Ga2–O4", "group": "OH₂", "length_ang": 2.085, "bond_order": 0.33, "charge": -0.68, "hydrogen_bonds_accepted": 0, "angle_from_the_leaving_atom": 106}], "highest_filled_eV": -9.185, "lowest_empty_eV": 0.52}, "etchant_with_its_waters": {"molecules": "H₂O₂ + 4 H₂O", "highest_filled_eV": -10.653}}, "mechanism": "oxidation in several steps", "lowest_path_found": [{"point": "the reactants' complex", "molecules": "GaH₆PO₃ + H₂O₂ + 4 H₂O", "free_energy_at_25_C_kJ_per_mol": {"ωB97M-V": -6.1, "PBE0-D3(BJ)": -17.4, "r²SCAN-D4": -19.9, "LC-ωPBE-D3(BJ)": -8.1, "ωB97M-V in C-PCM": -16.8}, "energy_without_thermal_terms_by_ωB97M-V_kJ_per_mol": -74.6, "centre": "Ga2", "centre's_charge": 1.12, "centre's_neighbours": [{"atoms": "Ga2–P5", "group": "PH₂, which leaves", "length_ang": 2.335, "bond_order": 0.94, "charge": -0.22}, {"atoms": "Ga2–O1", "group": "OH", "length_ang": 1.874, "bond_order": 0.62, "charge": -0.88, "hydrogen_bonds_accepted": 1, "angle_from_the_leaving_atom": 121}, {"atoms": "Ga2–O3", "group": "OH₂", "length_ang": 1.969, "bond_order": 0.45, "charge": -0.72, "hydrogen_bonds_accepted": 0, "angle_from_the_leaving_atom": 108}, {"atoms": "Ga2–O4", "group": "OH", "length_ang": 1.883, "bond_order": 0.59, "charge": -0.83, "hydrogen_bonds_accepted": 2, "angle_from_the_leaving_atom": 118}]}, {"point": "saddle 1", "what": "Between the two ends of its descents, Ga2–O6 forms, H18 moves from O6 to O10 and H25 moves from O10 to O4.", "unstable_mode_per_cm": "1024i", "that_mode_mostly_changes": ["O10–H18", "O6–H18", "O10–H25", "O4–H25"], "free_energy_at_25_C_kJ_per_mol": {"ωB97M-V": 35.4, "PBE0-D3(BJ)": 25.3, "r²SCAN-D4": 12.3, "LC-ωPBE-D3(BJ)": 32.1, "ωB97M-V in C-PCM": 23.6}, "energy_without_thermal_terms_by_ωB97M-V_kJ_per_mol": -11.1, "centre": "Ga2", "centre's_charge": 1.05, "centre's_neighbours": [{"atoms": "Ga2–P5", "group": "PH₂, which leaves", "length_ang": 2.334, "bond_order": 0.95, "charge": -0.21}, {"atoms": "Ga2–O1", "group": "OH", "length_ang": 1.889, "bond_order": 0.58, "charge": -0.85, "hydrogen_bonds_accepted": 2, "angle_from_the_leaving_atom": 131}, {"atoms": "Ga2–O3", "group": "OH₂", "length_ang": 2.117, "bond_order": 0.34, "charge": -0.72, "hydrogen_bonds_accepted": 0, "angle_from_the_leaving_atom": 98}, {"atoms": "Ga2–O4", "group": "OH₂", "length_ang": 1.946, "bond_order": 0.51, "charge": -0.76, "hydrogen_bonds_accepted": 0, "angle_from_the_leaving_atom": 120}, {"atoms": "Ga2–O6", "group": "OH(O)", "length_ang": 2.232, "bond_order": 0.3, "charge": -0.46, "hydrogen_bonds_accepted": 0, "angle_from_the_leaving_atom": 92}], "other_changing_bonds": [{"atoms": "O4–H25", "length_ang": 1.136, "bond_order": 0.49}, {"atoms": "O6–H18", "length_ang": 1.176, "bond_order": 0.45}, {"atoms": "O10–H18", "length_ang": 1.25, "bond_order": 0.4}, {"atoms": "O10–H25", "length_ang": 1.301, "bond_order": 0.35}], "other_imaginary_modes_counted_as_real_per_cm": ["37i"]}, {"point": "intermediate 1", "what": "an intermediate with the bond whole, and a new group other than water on the metal", "molecules": "GaH₆PO₄ + 5 H₂O", "free_energy_at_25_C_kJ_per_mol": {"ωB97M-V": -1.4, "PBE0-D3(BJ)": -10.4, "r²SCAN-D4": -14.6, "LC-ωPBE-D3(BJ)": -2.8, "ωB97M-V in C-PCM": -9.3}, "energy_without_thermal_terms_by_ωB97M-V_kJ_per_mol": -61.3, "centre": "Ga2", "centre's_charge": 1.09, "centre's_neighbours": [{"atoms": "Ga2–P5", "group": "PH₂, which leaves", "length_ang": 2.331, "bond_order": 0.95, "charge": -0.21}, {"atoms": "Ga2–O1", "group": "OH₂", "length_ang": 1.954, "bond_order": 0.46, "charge": -0.72, "hydrogen_bonds_accepted": 0, "angle_from_the_leaving_atom": 118}, {"atoms": "Ga2–O3", "group": "OH", "length_ang": 1.878, "bond_order": 0.62, "charge": -0.84, "hydrogen_bonds_accepted": 2, "angle_from_the_leaving_atom": 119}, {"atoms": "Ga2–O7", "group": "O(O)", "length_ang": 1.909, "bond_order": 0.57, "charge": -0.54, "hydrogen_bonds_accepted": 1, "angle_from_the_leaving_atom": 110}]}, {"point": "saddle 2", "what": "Between the two ends of its descents, H20 moves from O8 to P5 and H23 moves from O9 to O8.", "unstable_mode_per_cm": "1102i", "that_mode_mostly_changes": ["O8–H20", "P5–H20"], "free_energy_at_25_C_kJ_per_mol": {"ωB97M-V": 69.3, "PBE0-D3(BJ)": 47.6, "r²SCAN-D4": 39.4, "LC-ωPBE-D3(BJ)": 54.2, "ωB97M-V in C-PCM": 60.2}, "energy_without_thermal_terms_by_ωB97M-V_kJ_per_mol": 13.6, "centre": "Ga2", "centre's_charge": 1.15, "centre's_neighbours": [{"atoms": "Ga2–P5", "group": "PH₃, which leaves", "length_ang": 2.364, "bond_order": 0.77, "charge": 0.04}, {"atoms": "Ga2–O1", "group": "OH", "length_ang": 1.846, "bond_order": 0.71, "charge": -0.93, "hydrogen_bonds_accepted": 0, "angle_from_the_leaving_atom": 121}, {"atoms": "Ga2–O4", "group": "OH", "length_ang": 1.877, "bond_order": 0.6, "charge": -0.85, "hydrogen_bonds_accepted": 2, "angle_from_the_leaving_atom": 107}, {"atoms": "Ga2–O6", "group": "O(O)", "length_ang": 1.911, "bond_order": 0.55, "charge": -0.54, "hydrogen_bonds_accepted": 1, "angle_from_the_leaving_atom": 100}], "other_changing_bonds": [{"atoms": "P5–H20", "length_ang": 1.63, "bond_order": 0.61}, {"atoms": "O8–H20", "length_ang": 1.328, "bond_order": 0.32}]}, {"point": "intermediate 2", "what": "an intermediate with the bond whole, and a new group other than water on the metal", "molecules": "GaH₈PO₅ + 4 H₂O", "free_energy_at_25_C_kJ_per_mol": {"ωB97M-V": 12.7, "PBE0-D3(BJ)": 12.4, "r²SCAN-D4": -3.2, "LC-ωPBE-D3(BJ)": 9.6, "ωB97M-V in C-PCM": -0.3}, "energy_without_thermal_terms_by_ωB97M-V_kJ_per_mol": -45.6, "centre": "Ga2", "centre's_charge": 1.19, "centre's_neighbours": [{"atoms": "Ga2–P5", "group": "PH₃, which leaves", "length_ang": 2.638, "bond_order": 0.46, "charge": 0.24}, {"atoms": "Ga2–O1", "group": "OH", "length_ang": 1.865, "bond_order": 0.64, "charge": -0.89, "hydrogen_bonds_accepted": 1, "angle_from_the_leaving_atom": 92}, {"atoms": "Ga2–O3", "group": "OH", "length_ang": 1.86, "bond_order": 0.65, "charge": -0.88, "hydrogen_bonds_accepted": 1, "angle_from_the_leaving_atom": 93}, {"atoms": "Ga2–O7", "group": "O(O)", "length_ang": 1.93, "bond_order": 0.54, "charge": -0.53, "hydrogen_bonds_accepted": 1, "angle_from_the_leaving_atom": 78}, {"atoms": "Ga2–O9", "group": "OH₂", "length_ang": 2.058, "bond_order": 0.36, "charge": -0.71, "hydrogen_bonds_accepted": 0, "angle_from_the_leaving_atom": 167}]}, {"point": "saddle 3", "what": "Between the two ends of its descents, P5–O7 forms, Ga2–P5 breaks, O6–O7 breaks and H23 moves from O9 to O6.", "unstable_mode_per_cm": "566i", "that_mode_mostly_changes": ["O6–O7", "P5–O7"], "free_energy_at_25_C_kJ_per_mol": {"ωB97M-V": 95.1, "PBE0-D3(BJ)": 79.0, "r²SCAN-D4": 33.8, "LC-ωPBE-D3(BJ)": 111.4, "ωB97M-V in C-PCM": 92.9}, "energy_without_thermal_terms_by_ωB97M-V_kJ_per_mol": 54.9, "centre": "Ga2", "centre's_charge": 1.28, "centre's_neighbours": [{"atoms": "Ga2–P5", "group": "PH₃(O), which leaves", "length_ang": 2.909, "bond_order": 0.21, "charge": 0.38}, {"atoms": "Ga2–O1", "group": "OH", "length_ang": 1.836, "bond_order": 0.72, "charge": -0.92, "hydrogen_bonds_accepted": 0, "angle_from_the_leaving_atom": 100}, {"atoms": "Ga2–O3", "group": "OH", "length_ang": 1.848, "bond_order": 0.66, "charge": -0.89, "hydrogen_bonds_accepted": 1, "angle_from_the_leaving_atom": 94}, {"atoms": "Ga2–O7", "group": "O(O)(P)", "length_ang": 1.919, "bond_order": 0.52, "charge": -0.56, "hydrogen_bonds_accepted": 1, "angle_from_the_leaving_atom": 48}, {"atoms": "Ga2–O9", "group": "OH₂", "length_ang": 1.962, "bond_order": 0.44, "charge": -0.71, "hydrogen_bonds_accepted": 1, "angle_from_the_leaving_atom": 141}], "other_changing_bonds": [{"atoms": "P5–O7", "length_ang": 2.168, "bond_order": 0.35}, {"atoms": "O6–O7", "length_ang": 1.75, "bond_order": 0.68}]}, {"point": "the products' complex", "molecules": "GaH₈PO₅ + 4 H₂O", "free_energy_at_25_C_kJ_per_mol": {"ωB97M-V": -350.8, "PBE0-D3(BJ)": -339.0, "r²SCAN-D4": -361.1, "LC-ωPBE-D3(BJ)": -360.5, "ωB97M-V in C-PCM": -358.5}, "energy_without_thermal_terms_by_ωB97M-V_kJ_per_mol": -413.0, "centre": "Ga2", "centre's_charge": 1.3, "centre's_neighbours": [{"atoms": "Ga2–P5", "group": "PH₃(O), which leaves", "length_ang": 3.283, "bond_order": 0, "charge": 1.26}, {"atoms": "Ga2–O1", "group": "OH", "length_ang": 1.851, "bond_order": 0.68, "charge": -0.94, "hydrogen_bonds_accepted": 0}, {"atoms": "Ga2–O3", "group": "OH", "length_ang": 1.88, "bond_order": 0.57, "charge": -0.86, "hydrogen_bonds_accepted": 2}, {"atoms": "Ga2–O7", "group": "O(P)", "length_ang": 2.041, "bond_order": 0.39, "charge": -0.94, "hydrogen_bonds_accepted": 0}, {"atoms": "Ga2–O9", "group": "OH", "length_ang": 1.871, "bond_order": 0.61, "charge": -0.89, "hydrogen_bonds_accepted": 1}, {"atoms": "Ga2–O10", "group": "OH₂", "length_ang": 2.164, "bond_order": 0.3, "charge": -0.71, "hydrogen_bonds_accepted": 0}], "imaginary_modes_counted_as_real_per_cm": ["58i"]}], "barrier": {"at_25_C_kJ_per_mol": {"ωB97M-V": 101.2, "PBE0-D3(BJ)": 96.4, "r²SCAN-D4": 59.3, "LC-ωPBE-D3(BJ)": 119.5, "ωB97M-V in C-PCM": 109.7}, "range_over_the_methods_kJ_per_mol": 60.2, "that_range_as_percent_of_ωB97M-V's_barrier": 59, "by_ωB97M-V_it_runs": "from the reactants' complex to saddle 3", "its_parts_by_ωB97M-V_kJ_per_mol": {"energy_in_a_vacuum": 153.8, "the_continuum": -24.2, "zero_point_energy": -19.0, "thermal_enthalpy": 6.3, "minus_T_times_entropy": -15.7}, "the_same_rise_by_the_structures'_B3LYP-D4_kJ_per_mol": 84.9}, "rates": [{"celsius": 25, "barrier_by_ωB97M-V_kJ_per_mol": 101.2, "log10_of_the_rate_per_second_with_1_mol_per_L_of_etchant": {"ωB97M-V": -4.9, "PBE0-D3(BJ)": -4.1, "r²SCAN-D4": 2.4, "LC-ωPBE-D3(BJ)": -8.1, "ωB97M-V in C-PCM": -6.4}}, {"celsius": 80, "barrier_by_ωB97M-V_kJ_per_mol": 104.5, "log10_of_the_rate_per_second_with_1_mol_per_L_of_etchant": {"ωB97M-V": -2.6, "PBE0-D3(BJ)": -1.1, "r²SCAN-D4": 4.1, "LC-ωPBE-D3(BJ)": -5.0, "ωB97M-V in C-PCM": -3.0}}], "net_reaction": {"about": "That bond's reaction with the neutral reagent, between separate molecules in the continuum with no explicit water, each at 1 mol/L but for water, which is pure. The path's own products may differ from these, as by taking up water. Against eight measured equilibria, ωB97M-V's net reactions are 28 kJ/mol (109%) too favourable for the four in which HF replaces a borate's OH, and 6 (47%) off on average for the rest.", "smiles": "OO + [OH][Ga]([OH])(<-[OH2])[PH2] >> O + [OH][Ga]([OH])(<-[OH2])[O]P", "free_energy_at_25_C_kJ_per_mol": {"ωB97M-V": -337.3, "PBE0-D3(BJ)": -322.6, "r²SCAN-D4": -328.5, "LC-ωPBE-D3(BJ)": -336.5, "CCSD(T)": -344.1, "ωB97M-V in C-PCM": -336.1}, "energy_without_thermal_terms_by_ωB97M-V_kJ_per_mol": -351.3}, "other_saddles_or_held_points": {"about": "These are the structures' own B3LYP-D4 energies, with no thermal terms, above the reactants' complex. None is on the paths above.", "list": [{"between": ["an intermediate with the bond whole, and no new group other than water on the metal, after the oxidant has split", "an intermediate with the bond whole, and no new group other than water on the metal, after the oxidant has split"], "is_a_saddle": true, "energy_kJ_per_mol": -304.6, "changing_bonds_ang": ["O–H 1.21", "O–H 1.21"]}, {"between": ["the products' complex", "an intermediate with the bond whole, after the oxidant has split"], "is_a_saddle": true, "energy_kJ_per_mol": -281.5, "changing_bonds_ang": ["Ga–P 3.72"]}, {"between": ["an intermediate with the bond whole, and no new group other than water on the metal, after the oxidant has split", "an intermediate with the bond whole, after the oxidant has split"], "is_a_saddle": true, "energy_kJ_per_mol": -280.6, "changing_bonds_ang": ["Ga–O 2.65"]}, {"between": ["the products' complex", "intermediate 2"], "is_a_saddle": true, "energy_kJ_per_mol": 93.9, "changing_bonds_ang": ["Ga–P 2.98", "P–O 2.16", "O–O 1.76"]}, {"between": ["the reactants' complex", "an intermediate with the bond whole, and no new group other than water on the metal, after the oxidant has split"], "is_a_saddle": true, "energy_kJ_per_mol": 96.6, "changing_bonds_ang": ["P–O 2.29", "O–O 1.73"]}, {"between": ["the reactants' complex", "an intermediate with the bond whole, and no new group other than water on the metal, after the oxidant has split"], "is_a_saddle": true, "energy_kJ_per_mol": 97.7, "changing_bonds_ang": ["P–O 2.29", "O–O 1.73"]}, {"between": ["the products' complex", "intermediate 1"], "is_a_saddle": true, "energy_kJ_per_mol": 101.2, "changing_bonds_ang": ["Ga–P 2.51", "P–O 2.59", "O–O 1.80"]}, {"between": ["the reactants' complex", "the products' complex"], "is_a_saddle": true, "energy_kJ_per_mol": 120.9, "changing_bonds_ang": ["Ga–P 2.48", "Ga–O 2.00", "P–O 2.68", "O–O 1.76", "O–H 1.03", "O–H 1.54"]}]}, "starts_in_the_search": 11734, "series": ["Ga(OH)₂(H₂O) bound to an element of group V, in which what changes is the group that leaves", "M(OH)₂(H₂O)–PH₂, in which what changes is the element M", "Ga(OH)₂(H₂O)–PH₂ with each etchant"], "structures_ang": {"the separate cluster": ["O -1.151 -0.376 1.801", "Ga -0.416 0.372 0.276", "O -0.012 2.095 0.812", "O 1.518 -0.405 0.326", "P -1.247 -0.120 -1.848", "H -1.547 -1.241 1.620", "H 0.282 2.644 0.070", "H 1.588 -1.322 0.006", "H 1.930 -0.399 1.209", "H -0.044 0.250 -2.509", "H -0.902 -1.498 -1.764"], "the reactants' complex": ["O -1.278 -0.873 1.610", "Ga 0.561 -0.793 1.262", "O 0.699 -1.178 -0.664", "O 0.946 1.050 1.235", "P 2.052 -2.195 2.388", "O -1.195 2.032 -1.153", "O -0.916 2.609 0.138", "O 2.995 1.831 -0.340", "O 1.136 0.917 -2.149", "O -1.511 -2.197 -1.707", "O -2.681 -0.073 -0.457", "H -1.544 -1.748 1.931", "H 0.902 -0.376 -1.256", "H -0.208 2.007 0.522", "H 1.075 1.389 2.134", "H 1.520 -1.900 3.673", "H 1.246 -3.353 2.204", "H 1.867 1.345 -1.642", "H -1.512 -2.150 -2.675", "H -1.809 1.272 -0.932", "H 2.294 1.578 0.318", "H 0.323 1.401 -1.870", "H -0.112 -1.617 -1.065", "H 3.090 2.791 -0.254", "H -2.101 -1.464 -1.405", "H -2.225 -0.374 0.390", "H -3.614 0.067 -0.236"], "saddle 1": ["O 0.947 -0.719 -1.439", "Ga -0.484 -0.764 -0.206", "O 0.872 -0.873 1.416", "O -0.890 1.061 0.334", "P -1.906 -2.508 0.416", "O -1.732 -0.295 -1.998", "O -0.975 -0.551 -3.207", "O -0.372 -1.539 3.716", "O 2.508 1.466 -1.250", "O -1.868 2.082 -1.627", "O 1.614 1.747 1.276", "H 1.927 0.665 -1.375", "H 1.291 0.012 1.547", "H -0.837 -0.787 4.117", "H -0.107 1.509 0.729", "H -1.812 -3.173 -0.836", "H -0.901 -3.296 1.040", "H -1.833 0.876 -1.954", "H -0.065 -0.670 -2.817", "H -1.072 -2.185 3.527", "H 0.421 -1.098 2.274", "H 2.163 2.129 -1.867", "H -1.206 2.553 -2.155", "H 1.513 -1.501 -1.363", "H -1.303 1.674 -0.529", "H 2.053 1.786 0.386", "H 2.053 2.398 1.844"], "intermediate 1": ["O 0.809 0.426 0.577", "Ga -0.410 -0.413 -0.699", "O -1.861 0.768 -0.541", "O 1.425 2.880 -0.090", "P 0.426 -0.916 -2.817", "O -1.034 -1.817 1.662", "O -0.823 -2.026 0.235", "O 2.843 -1.164 0.999", "O 1.492 -3.418 0.319", "O -3.312 -0.339 1.459", "O -1.229 3.366 -0.123", "H 1.121 1.349 0.309", "H -2.404 0.751 -1.345", "H 1.792 2.939 -0.985", "H 0.481 3.184 -0.171", "H 1.699 -1.297 -2.310", "H 0.810 0.430 -3.071", "H -1.915 -1.358 1.686", "H 0.608 -2.969 0.240", "H 3.091 -1.235 1.934", "H 1.623 -0.141 0.775", "H 1.703 -3.722 -0.577", "H 2.431 -2.039 0.768", "H -2.863 0.171 0.735", "H -3.414 0.290 2.190", "H -1.591 3.874 -0.865", "H -1.500 2.424 -0.294"], "saddle 2": ["O 2.817 1.721 1.624", "Ga 1.518 0.777 0.713", "O -1.539 -1.112 2.415", "O -0.081 1.031 1.663", "P 1.736 -1.542 0.312", "O 1.274 1.414 -1.072", "O 0.562 2.681 -1.116", "O -1.033 -2.532 0.194", "O -1.891 -0.852 -1.673", "O -1.829 1.561 -0.301", "O 0.467 -0.303 -2.966", "H 3.689 1.608 1.217", "H -0.971 -0.321 2.209", "H -0.008 1.737 2.323", "H 0.777 0.374 -2.304", "H 2.549 -1.730 -0.821", "H 2.523 -2.114 1.330", "H -1.154 -1.505 3.212", "H -0.374 2.404 -0.949", "H 0.257 -2.216 0.193", "H -1.307 -2.088 1.047", "H -1.085 -0.701 -2.225", "H -1.400 -1.935 -0.531", "H -2.593 2.094 -0.036", "H -1.308 1.382 0.529", "H -1.990 -0.005 -1.179", "H 0.395 0.173 -3.806"], "intermediate 2": ["O -1.241 -0.195 -2.384", "Ga -0.447 -0.451 -0.717", "O -0.015 -2.142 -0.071", "O 0.666 0.835 2.698", "P -2.778 -0.407 0.519", "O 0.561 2.168 -0.415", "O -0.356 1.231 0.224", "O 1.507 -1.759 2.153", "O 1.493 -0.165 -1.341", "O -0.996 2.508 -2.601", "O 3.322 -1.303 0.196", "H -0.718 -0.604 -3.091", "H -0.804 -2.677 0.101", "H -1.169 1.529 -2.611", "H 0.017 2.473 -1.194", "H -2.774 -0.124 1.899", "H -3.700 0.562 0.075", "H -0.066 0.909 3.327", "H -1.859 2.918 -2.439", "H 0.889 -1.973 1.408", "H 4.009 -0.671 0.458", "H 2.199 -0.606 -0.772", "H 1.606 0.801 -1.199", "H 1.220 -0.860 2.441", "H 0.262 1.017 1.808", "H -3.605 -1.550 0.513", "H 2.777 -1.460 1.014"], "saddle 3": ["O -0.736 0.743 -2.323", "Ga -0.521 0.340 -0.545", "O -0.744 -1.413 -0.007", "O -0.536 0.281 3.107", "P -3.105 1.200 0.476", "O 0.469 2.562 1.100", "O -1.013 1.732 0.680", "O 1.422 -2.862 -0.809", "O 1.403 0.628 -0.281", "O 2.372 -0.906 -2.631", "O 2.617 -1.261 1.040", "H -1.672 0.784 -2.572", "H -1.613 -1.758 -0.264", "H -0.716 -0.617 2.791", "H -0.711 0.841 2.322", "H -3.435 1.208 1.843", "H -3.607 2.447 0.065", "H 0.301 3.369 0.585", "H 1.772 -0.772 -3.382", "H 0.567 -2.426 -0.562", "H 2.260 -1.991 0.468", "H 1.872 -0.072 0.286", "H 1.352 1.476 0.268", "H 1.760 -2.302 -1.542", "H 2.156 -0.180 -2.018", "H -4.140 0.356 -0.008", "H 2.225 -1.406 1.915"], "the products' complex": ["O -0.302 -2.191 -2.391", "Ga -0.067 -1.078 -0.931", "O 0.669 0.638 -1.151", "O -0.753 2.452 -2.551", "P -2.722 0.817 -0.555", "O 1.070 1.556 1.390", "O -1.943 -0.317 -1.198", "O 2.910 -0.462 1.482", "O -0.562 -1.653 0.780", "O 1.954 -1.789 -0.626", "O -1.161 0.305 2.493", "H 0.503 -2.693 -2.581", "H 1.586 0.583 -1.456", "H 2.354 -1.353 0.184", "H -0.665 3.283 -2.062", "H -1.924 1.780 0.075", "H -3.510 1.509 -1.483", "H 0.883 1.313 0.447", "H -0.203 1.799 -2.042", "H 2.820 -0.953 2.313", "H -1.079 -0.045 3.392", "H -0.968 -0.469 1.889", "H 0.158 -2.149 1.197", "H 2.262 0.290 1.550", "H 2.013 -2.746 -0.475", "H -3.612 0.366 0.432", "H 0.289 1.206 1.878"]}, "run_times": ["search by a learned potential (OrbMol-v2) plus a model of solvation, 3 runs (27 atoms): 388 to 766 s each on 32 vCPUs (AMD EPYC, Intel Xeon).", "convergence of saddles, with the descents to their ends, by B3LYP-D4 in C-PCM water, in PySCF, 12 runs (27 atoms): 323 to 1,642 s each on 8 vCPUs (AMD EPYC, Intel Xeon).", "relaxation of the lowest candidates by B3LYP-D4 in C-PCM water, in PySCF, 7 runs (27 atoms): 50 to 900 s each on 8 vCPUs (AMD EPYC).", "vibrations by B3LYP-D4 in C-PCM water, in PySCF, 13 runs (27 atoms): 859 to 1,359 s each on 16 vCPUs (AMD EPYC, Intel Xeon).", "def2-TZVPD single points in PySCF, in four functionals in SMD water, and in ωB97M-V also in C-PCM and a vacuum, 24 runs (3 to 27 atoms): 18 to 1,445 s each on 4 vCPUs (AMD EPYC, Intel Xeon).", "search by a learned potential (OrbMol-v2) plus a model of solvation, 6 runs (11 to 27 atoms): 83 to 2,427 s each on 16 vCPUs (AMD EPYC, Intel Xeon).", "relaxation of the lowest candidates by B3LYP-D4 in C-PCM water, in PySCF, 5 runs (3 to 16 atoms): 17 to 196 s each on 4 vCPUs (AMD EPYC).", "vibrations by B3LYP-D4 in C-PCM water, in PySCF, 5 runs (3 to 16 atoms): 7 to 370 s each on 4 vCPUs (AMD EPYC).", "search by a learned potential (OrbMol-v2) plus a model of solvation, 2 runs (3 to 4 atoms): 10 to 60 s each on 4 vCPUs (AMD EPYC)."]}